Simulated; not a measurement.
{"formula": "LaNiGeSi", "space_group": "Cmcm", "property": "relaxed structure and formation energy", "method": {"name": "r²SCAN", "program": "dft", "known_error": "On alloys and other crystals with few anions or none in our tests, it missed measured formation enthalpies by 0.05 eV per atom and volumes by 1.5% on average. Its competing phases and elements may have used one too. Put on one zero, their energies agreed within 0.13 meV per atom in nine of ten, but about one magnetic run in fifty ended in another state."}, "notes": ["A learned potential took the relaxation's first steps, and DFT finished it. No distortion of lower symmetry was looked for, except any that an order of spins or orbitals brings, so the crystal may be unstable against one.", "The hull is built from a list of measured and predicted phases of these elements, in the same method. Most of those were relaxed by a learned potential and then loosely by DFT, which in a few left the potential's cell as it was.", "In our tests the cohesive energies of 22 transition metals missed by 0.4 eV per atom on average, and a compound carries its elements' errors in proportion.", "The states at the Fermi level are averaged over about 0.1 eV.", "Our list of phases has no other structure of this formula, so none was compared."], "structure": {"cell": {"a": 4.23, "b": 16.888, "c": 4.16}, "sites": [["La", "4c", 0, 0.1098, 0.25], ["Ni", "4c", 0, 0.3137, 0.25], ["Ge", "4c", 0, 0.4561, 0.25], ["Si", "4c", 0, 0.7498, 0.25]], "relaxed_in": "r²SCAN", "before_relaxation": {"source": "a guess, made by putting other elements into another crystal's structure, and relaxing or resizing it with learned potentials", "space_group": "Cmcm", "cell": {"a": 4.225, "b": 16.825, "c": 4.158}, "sites": [["La", "4c", 0, 0.11, 0.25], ["Ni", "4c", 0, 0.3139, 0.25], ["Ge", "4c", 0, 0.4563, 0.25], ["Si", "4c", 0, 0.7499, 0.25]]}}, "values": {"formation_energy_eV_per_atom": -0.853, "energy_above_hull_meV_per_atom": 0, "cohesive_energy_eV_per_atom": 5.14, "band_gap_eV": 0.0, "states_at_fermi_level_per_eV_per_atom": 0.4, "unenhanced_sommerfeld_coefficient_mJ_per_K2_per_mol_of_atoms": 0.94, "density_g_per_cm3": 6.67, "volume_Å3_per_atom": 18.58, "magnetic_order": "none", "dimensions_of_bonding": 3, "is_polar": false, "nearest_neighbours_Å": {"Ni–Si": 2.34, "Ni–Ge": 2.4, "La–Si": 3.15}, "neighbours": {"La": "4 Si (2 at 3.15 and 2 at 3.17 Å), 6 Ge (4 at 3.17 and 2 at 3.35 Å) and 4 Ni at 3.24 Å", "Ni": "4 Si (2 at 2.34 and 2 at 2.37 Å), 1 Ge at 2.40 Å and 4 La at 3.24 Å", "Ge": "1 Ni at 2.40 Å, 2 Ge at 2.56 Å and 6 La (4 at 3.17 and 2 at 3.35 Å)", "Si": "4 Ni (2 at 2.34 and 2 at 2.37 Å), 4 Si at 2.97 Å and 4 La (2 at 3.15 and 2 at 3.17 Å)"}, "shortest_distances_of_other_pairs_Å": {"Ni–Ni": 3.66}, "lowest_mixture_of_other_formulas": [{"formula": "LaNiGe2", "space_group": "Cmcm", "share_of_atoms": 0.5, "formation_energy_eV_per_atom": -0.809, "structure_is_from": "the Materials Project"}, {"formula": "LaNiSi2", "space_group": "Cmcm", "share_of_atoms": 0.5, "formation_energy_eV_per_atom": -0.832, "structure_is_from": "the Materials Project"}], "energy_above_that_mixture_meV_per_atom": -32}, "notes_on_the_results": {"notes": ["The formation energy is relative to double hcp La, ferromagnetic fcc Ni, diamond Ge and diamond Si.", "The relaxed crystal is itself among the listed phases, one built by analogy with a form of LaRuGeSi.", "No lower state came from starting with parallel or opposed spins."]}, "run_times": {"relaxation_and_ground_state": ["The learned potential PET-OMat, first guess at the structure, which DFT may not use (8 atoms): 9 s on 4 vCPUs (Intel Xeon).", "r²SCAN single point, 8 runs (8 atoms): from 12 s (280 k-points, light settings) to 33 s (280 k-points, spin-polarised, light settings) on 4 vCPUs (AMD EPYC), summing to 2.9 min.", "r²SCAN single point, 4 runs (16 atoms, spin-polarised, light settings): from 13 s (140 k-points) to 22 s (144 k-points) on 16 vCPUs (AMD EPYC), summing to 68 s.", "r²SCAN relaxation (8 atoms, 270 k-points, 5 steps): 11 s on 16 vCPUs (AMD EPYC).", "r²SCAN single point with band energies (8 atoms, 320 k-points, bands at 258 k-points): 11 s on 16 vCPUs (AMD EPYC).", "Together these used 36 vCPU-minutes."]}}